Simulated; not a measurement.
{"formula": "Ti3ZnCN", "space_group": "P-3m1", "property": "orbital make-up of the electronic states", "method": {"name": "r²SCAN, with Löwdin's projections of the states", "program": "our DFT code", "known_error": "In our tests on 61 crystals, our DFT code and VASP agreed within 0.05 eV on a centre and 1 point on a share nine times in ten, but another choice of orbitals often changes a share by 10 to 60% of itself, and typically moves a centre by 0.1 eV, or by 0.3 for an early metal's d and 0.7 for a metal's p."}, "notes": ["Our DFT code projects the states on free atoms' orbitals, made orthogonal by Löwdin's method, and our own script averages over energy, so counts and shares are approximate.", "A shell's centre is the mean energy of the middle 80% of its filled states, over all its element's atoms, and its marks are the means around their 10% and 90% points. Its count includes its share of the bonds, so a formally empty shell has one too.", "What a shell has below the lowest energy that is counted, as in the 2s bands of N, O and F, is left out, so its count can be short.", "In our tests against measurement (in arXiv:1505.05245 and arXiv:2007.11150), r²SCAN put the d states of Zn and Cd 1.6 to 3.2 eV too high.", "Energies are from the Fermi level, and states are counted down to −12 eV, or −17 for Zn 3d. A shell may have gaps between its marks, so its centre is a mean and needn't be a level. Weight in a distant band can pull a mark far out, and the centre too.", "Densities of states are of both spins, and are converged to about 5%, except beside narrow peaks and in dips. Those at the Fermi level are averaged over about 0.1 eV, so beside a steep edge they take in its tail.", "The rest of the states lies in shells that aren't named, such as most elements' outer s, or in no orbital, as between the atoms. Most metals' empty p shells aren't projected on, so their neighbours' counts and shares take in part of that weight."], "structure": {"cell": {"a": 3.049, "c": 18.198}, "sites": [["Ti", "1a", 0, 0, 0], ["Ti", "1b", 0, 0, 0.5], ["Ti", "2d", "1/3", "2/3", 0.1253], ["Ti", "2d", "1/3", "2/3", 0.3693], ["Zn", "2c", 0, 0, 0.2462], ["C", "2d", "1/3", "2/3", 0.5716], ["N", "2d", "1/3", "2/3", 0.9315]], "relaxed_in": "r²SCAN", "starting_structure": "a calculated one from the Open Quantum Materials Database"}, "values": {"filled_shells": {"Ti 3d": {"electrons_per_atom": 2.8, "centre_eV": -2.68, "lower_mark_eV": -6.6, "upper_mark_eV": -0.4}, "Zn 3d": {"electrons_per_atom": 9.9, "centre_eV": -6.88, "lower_mark_eV": -7.1, "upper_mark_eV": -6.6}, "C 2p": {"electrons_per_atom": 3.4, "centre_eV": -3.31, "lower_mark_eV": -4.9, "upper_mark_eV": -2.1}, "N 2p": {"electrons_per_atom": 4.2, "centre_eV": -5.64, "lower_mark_eV": -7.1, "upper_mark_eV": -4.6}}, "states_at_the_fermi_level_per_eV_per_atom": 0.42, "mean_states_per_eV_per_atom_in_ranges_from_the_fermi_level": {"−1.5 to 0 eV": 0.5, "−0.3 to 0 eV": 0.41, "0 to 0.3 eV": 0.41, "0 to 1.5 eV": 0.51}, "shares_at_the_fermi_level_percent": {"Ti 3d": 82, "N 2p": 3, "C 2p": 3, "Zn 3d": 1, "the rest": 12}, "states_at_the_fermi_level_per_eV_per_atom_of_its_element": {"Ti 3d": 0.69, "Zn 3d": 0.018, "C 2p": 0.064, "N 2p": 0.07}}, "ground_state": {"method": "r²SCAN", "program": "our DFT code", "energy_above_hull_meV_per_atom": 68, "magnetic_order": "none"}, "notes_on_the_results": {"notes": ["Within 1.5 eV of the Fermi level the density of states, per eV and atom and averaged over about 0.1 eV, is highest (0.81) at −0.95 eV. It stays above half of that from −1.18 to −0.38 eV. Within 1.5 eV of the Fermi level it is lowest (0.19) at the lower end of that range."]}, "run_times": {"this_property": ["Our DFT code, r²SCAN single point with density of states (12 atoms, 507 k-points, 2,500-point k-mesh for the density of states): 17 s on 16 vCPUs (AMD EPYC)."]}}